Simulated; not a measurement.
{"formula": "Co2Sc3B2N3", "space_group": "I4/mmm", "property": "magnetic ground state among collinear orders", "method": {"name": "r²SCAN", "program": "dft", "known_error": "On metals of V to Ni other than oxides and halides in our tests, it told rightly whether a magnet has a net moment or is an antiferromagnet in 82 of 96, made strong magnets' net moments 14% too large on average, and gave moments to 13 of 22 that have no magnetic order. Its competing phases and elements may have used any of our builds. Put on one zero, their energies agreed within 0.13 meV per atom in nine of ten, but about one magnetic run in fifty ended in another state."}, "notes": ["The moments are spins alone, and a site's is that within a sphere whose radius is about 0.4 of its atom's shortest bond.", "Moments that are too large can reverse the polarisation's sign, as they do in iron.", "In our tests r²SCAN made most magnetic metals' net moments too large, a few by over half. A weak moment can be several times too large, and even a large one may not be real."], "caution": "Some of these results are doubtful; see the notes after them.", "structure": {"cell": {"a": 3.272, "c": 19.143}, "sites": [["Co", "4d", 0, 0.5, 0.25], ["Sc", "2a", 0, 0, 0], ["Sc", "4e", 0, 0, 0.3828], ["B", "4e", 0, 0, 0.1888], ["N", "2b", 0, 0, 0.5], ["N", "4e", 0, 0, 0.1115]], "relaxed_in": "r²SCAN", "starting_structure": "a calculated one from the Alexandria database"}, "values": {"magnetic_order": "ferromagnetic", "kind_of_order_is_decided_in_this_method": false, "net_moment_μB_per_formula_unit": 0.3, "magnetisation_T": 0.034, "site_moments_μB": {"Co": 0.18}, "spin_polarisation_at_fermi_level_percent": -22, "list_of_orders": [{"order": "spins opposed in none of the Co–Co pairs at 2.31 Å and all at 9.57 Å", "energy_meV_per_magnetic_atom": -0.2}, {"order": "parallel spins", "energy_meV_per_magnetic_atom": 0}, {"order": "no moments", "energy_meV_per_magnetic_atom": 2.1}, {"order": "spins opposed in 1/4 of the Co–Co pairs at 2.31 Å and all at 9.57 Å", "energy_meV_per_magnetic_atom": 4.3}]}, "ground_state": {"method": "r²SCAN", "program": "dft", "energy_above_hull_meV_per_atom": 64}, "notes_on_the_results": {"notes": ["By their coarse meshes of k-points, the list's energies can be several meV off.", "The polarisation is averaged over about 0.1 eV, and is negative since it favours the minority spin.", "The magnetic order is undecided, since the lowest states are too close to rank with confidence. The values are for one of them. DFT often gives a metal weak moments that the real one lacks, so this one's may not be real.", "No state is clearly lower than this one, of those found from 14 collinear starts. The list's distances and energies, per Co, are from rougher runs with fewer k-points, on the structure relaxed from parallel spins. With the full k-points, and relaxed only where that promised a gain, the best other state lies 0.5 meV per Co higher."]}}